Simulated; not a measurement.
{"material": "amorphous Zr₀.₉La₀.₁O₁.₉₅ on GaN", "family": "amorphous insulators on GaN and silicon carbide", "design": {"channel": "GaN", "host": "Zr", "guest": "La", "share": 0.1, "nitrogen": 0}, "what": "one cell of amorphous Zr₀.₉La₀.₁O₁.₉₅", "formula": "La4Zr31O68", "method": "Quenched from the melt with the learned potential PET-MAD, which also gave the vibrations, and relaxed with its cell in r²SCAN (our DFT code). The gap with vibrations is from one snapshot, so its difference from the gap at rest is noisy. A gap is at Γ. It passes over one filled level for every 20 anions, and up to as many empty ones that are spread over fewer than ten atoms. The optical permittivity is from r²SCAN in VASP.", "check_against_measurements": {"summary": "Barriers for holes were compared with 18 photoemission values from three groups, mostly of simple oxides on GaN. A change of insulator within one group's values was 0.63 eV off, against 1.03 eV for predicting no change, but among the metal oxides alone it was hardly better than predicting no change. Barriers for electrons failed the same check (1.6 eV off, no better than no change), and oxynitrides, the interface's own dipole and the other properties are unchecked.", "properties": {"barrier for holes": {"bar": "missed, with an error in a change of 0.63 eV, where 0.5 was allowed and predicting no change gives 1.03", "least_change_taken_as_resolved": "0.65 eV"}}, "failed": {"barrier for electrons": "an error in a change of 1.63 eV, against a bar of 0.50 and 1.60 for predicting no change"}}, "known_limit": "Against 12 measured cases on GaN and SiC, ten of this method's conduction edges were within about 0.8 eV, as often high as low. MgO's was about 3 eV too low, and that of an oxide of Al and Ti 1.5 eV too high. So a change in the barrier for electrons between insulators was no better than predicting none.", "caveats": ["By our own rule, a cell is partly crystallised if its cations' strongest Bragg peak is over half a perfect crystal's. Glassy ones have 0.15 to 0.4 of it, and some lie between.", "The hybrid's gaps of these glasses can miss those of real films by about 2 eV either way. Silica's is 9.9 eV against a measured 8.9 (Afanas'ev and Stesmans, 2000), and MgO's barriers on GaN are 2.3 eV for holes and 0.1 for electrons, against a measured 1.2 and 2.8 (Supardan and colleagues, 2019)."], "quench_ps": 14.1, "partly_crystallised": false, "density_g_cm3": 5.189, "optical_permittivity_zz": 4.362, "gap_ev": {"r2scan": 4.23, "hse06": 5.294, "dielectric_dependent_pbe0": 5.864, "dielectric_dependent_pbe0_with_vibrations": 5.533}, "cations": {"La": {"anions_around": 7.5, "median_bond_angstrom": 2.576}, "Zr": {"anions_around": 6.161, "median_bond_angstrom": 2.104}}, "largest_force_left_ev_angstrom": 0.047, "structure_from_learned_potential": {"lattice_angstrom": [[11.265, 0.0, 0.0], [0.0, 11.265, 0.0], [0.0, 0.0, 11.265]], "sites_fractional": [["O", 0.965, 0.8111, 0.1952], ["O", 0.0524, 0.421, 0.4502], ["O", 0.5742, 0.0282, 0.9631], ["Zr", 0.9043, 0.2964, 0.3742], ["O", 0.3263, 0.9596, 0.9083], ["O", 0.5561, 0.7196, 0.3668], ["Zr", 0.2634, 0.3998, 0.81], ["O", 0.8257, 0.2652, 0.5573], ["O", 0.3793, 0.9232, 0.6617], ["Zr", 0.95, 0.9457, 0.5293], ["O", 0.5809, 0.0857, 0.2123], ["O", 0.0634, 0.9754, 0.3733], ["O", 0.8477, 0.8067, 0.5757], ["La", 0.0853, 0.6091, 0.5773], ["O", 0.2784, 0.8263, 0.3997], ["Zr", 0.5703, 0.477, 0.1307], ["O", 0.4709, 0.3248, 0.1921], ["Zr", 0.1543, 0.2825, 0.5381], ["O", 0.1386, 0.0892, 0.5798], ["Zr", 0.2984, 0.881, 0.0705], ["Zr", 0.6903, 0.8441, 0.4515], ["O", 0.8862, 0.518, 0.6432], ["Zr", 0.2901, 0.2714, 0.1129], ["O", 0.2415, 0.7478, 0.957], ["O", 0.687, 0.5818, 0.2075], ["Zr", 0.7997, 0.6794, 0.6985], ["O", 0.7874, 0.4359, 0.4169], ["O", 0.6961, 0.7909, 0.0349], ["O", 0.1952, 0.4352, 0.6494], ["O", 0.2354, 0.4046, 0.2432], ["Zr", 0.2689, 0.587, 0.0481], ["O", 0.2637, 0.7038, 0.6498], ["Zr", 0.2301, 0.9302, 0.5519], ["O", 0.2632, 0.2086, 0.8141], ["Zr", 0.075, 0.0916, 0.7627], ["O", 0.6076, 0.3928, 0.6411], ["O", 0.97, 0.123, 0.8969], ["Zr", 0.5881, 0.1994, 0.0661], ["La", 0.7356, 0.0108, 0.7932], ["O", 0.1825, 0.5472, 0.8775], ["La", 0.9076, 0.2637, 0.0324], ["Zr", 0.8855, 0.3542, 0.7093], ["Zr", 0.0003, 0.5795, 0.9279], ["Zr", 0.3833, 0.4181, 0.3509], ["O", 0.6777, 0.5735, 0.7952], ["Zr", 0.6557, 0.309, 0.4911], ["O", 0.4128, 0.5648, 0.1915], ["O", 0.7557, 0.1189, 0.0756], ["Zr", 0.5044, 0.0304, 0.5799], ["Zr", 0.5797, 0.9128, 0.1042], ["Zr", 0.595, 0.7051, 0.9035], ["Zr", 0.6028, 0.4022, 0.8209], ["O", 0.714, 0.804, 0.803], ["O", 0.5444, 0.9465, 0.4167], ["O", 0.7534, 0.2994, 0.8175], ["O", 0.9415, 0.393, 0.2264], ["O", 0.9569, 0.4173, 0.8809], ["O", 0.8779, 0.6221, 0.0451], ["O", 0.9216, 0.0271, 0.6843], ["O", 0.5358, 0.1775, 0.4636], ["O", 0.252, 0.7314, 0.183], ["O", 0.9603, 0.6818, 0.7883], ["O", 0.3082, 0.4107, 0.001], ["O", 0.5382, 0.109, 0.7376], ["O", 0.1055, 0.5561, 0.0986], ["O", 0.6589, 0.9455, 0.6102], ["Zr", 0.811, 0.7313, 0.1684], ["O", 0.4596, 0.7244, 0.7889], ["O", 0.5567, 0.4463, 0.4006], ["O", 0.4207, 0.9142, 0.2105], ["O", 0.0677, 0.2124, 0.3951], ["O", 0.0791, 0.8189, 0.5201], ["O", 0.4691, 0.7891, 0.0294], ["O", 0.0413, 0.2636, 0.691], ["O", 0.4224, 0.4548, 0.7677], ["O", 0.6841, 0.3506, 0.0672], ["O", 0.7102, 0.8921, 0.2329], ["O", 0.3447, 0.0481, 0.4753], ["O", 0.1223, 0.2177, 0.1005], ["O", 0.1577, 0.9239, 0.7363], ["O", 0.0797, 0.642, 0.357], ["Zr", 0.6935, 0.5802, 0.393], ["Zr", 0.3893, 0.7167, 0.313], ["O", 0.8154, 0.9833, 0.4166], ["O", 0.9292, 0.1477, 0.2309], ["O", 0.3166, 0.3193, 0.4756], ["O", 0.5451, 0.5373, 0.9697], ["Zr", 0.7694, 0.0679, 0.2554], ["O", 0.1667, 0.952, 0.1664], ["Zr", 0.1077, 0.1054, 0.2503], ["Zr", 0.0807, 0.4884, 0.2721], ["Zr", 0.4131, 0.1137, 0.8671], ["La", 0.4556, 0.5962, 0.6194], ["O", 0.3467, 0.5786, 0.4259], ["O", 0.5135, 0.2694, 0.9119], ["O", 0.7395, 0.2225, 0.3399], ["O", 0.2857, 0.1573, 0.2662], ["Zr", 0.2938, 0.8085, 0.7902], ["O", 0.6634, 0.6671, 0.5571], ["O", 0.8017, 0.7167, 0.3575], ["Zr", 0.4343, 0.0684, 0.3234], ["Zr", 0.1069, 0.8133, 0.2992], ["O", 0.3933, 0.1389, 0.0516]]}, "structure_after_r2scan": {"lattice_angstrom": [[11.333, 0.1, 0.099], [0.1, 11.101, -0.012], [0.099, -0.012, 11.376]], "sites_fractional": [["O", 0.9657, 0.8018, 0.1842], ["O", 0.055, 0.4194, 0.45], ["O", 0.5779, 0.0303, 0.961], ["Zr", 0.9007, 0.2939, 0.3755], ["O", 0.3324, 0.9595, 0.9115], ["O", 0.5496, 0.7181, 0.3812], ["Zr", 0.2671, 0.4014, 0.8078], ["O", 0.8254, 0.2622, 0.5576], ["O", 0.3813, 0.9349, 0.6726], ["Zr", 0.9536, 0.95, 0.5265], ["O", 0.5775, 0.0865, 0.2135], ["O", 0.0526, 0.9668, 0.362], ["O", 0.8499, 0.807, 0.5714], ["La", 0.0914, 0.6107, 0.5762], ["O", 0.2716, 0.8259, 0.3979], ["Zr", 0.5689, 0.48, 0.1265], ["O", 0.4717, 0.326, 0.1905], ["Zr", 0.1516, 0.28, 0.5357], ["O", 0.1264, 0.0731, 0.576], ["Zr", 0.3062, 0.8821, 0.0716], ["Zr", 0.6938, 0.8457, 0.4554], ["O", 0.8923, 0.5161, 0.6412], ["Zr", 0.2876, 0.2705, 0.1145], ["O", 0.2532, 0.7458, 0.96], ["O", 0.6824, 0.582, 0.2078], ["Zr", 0.8036, 0.6807, 0.6955], ["O", 0.7833, 0.4346, 0.4206], ["O", 0.6991, 0.7907, 0.0339], ["O", 0.1968, 0.4322, 0.6495], ["O", 0.2378, 0.4116, 0.2398], ["Zr", 0.2644, 0.5837, 0.0507], ["O", 0.2712, 0.7203, 0.6436], ["Zr", 0.2343, 0.9189, 0.5594], ["O", 0.2699, 0.2115, 0.8121], ["Zr", 0.0677, 0.0854, 0.7616], ["O", 0.6087, 0.398, 0.6427], ["O", 0.964, 0.1238, 0.8966], ["Zr", 0.5851, 0.1999, 0.0668], ["La", 0.7335, 0.0216, 0.7914], ["O", 0.1814, 0.5488, 0.8795], ["La", 0.903, 0.2643, 0.0339], ["Zr", 0.8856, 0.3525, 0.7089], ["Zr", 0.9988, 0.5771, 0.9258], ["Zr", 0.3842, 0.417, 0.3499], ["O", 0.6838, 0.573, 0.7945], ["Zr", 0.6539, 0.3091, 0.4947], ["O", 0.4151, 0.5669, 0.194], ["O", 0.7533, 0.1168, 0.0788], ["Zr", 0.5033, 0.0339, 0.5815], ["Zr", 0.5836, 0.9147, 0.104], ["Zr", 0.5998, 0.708, 0.8999], ["Zr", 0.6022, 0.4037, 0.8212], ["O", 0.7186, 0.8069, 0.8029], ["O", 0.547, 0.9503, 0.4186], ["O", 0.7515, 0.2936, 0.8135], ["O", 0.9397, 0.3951, 0.2319], ["O", 0.9562, 0.4138, 0.878], ["O", 0.8721, 0.6137, 0.0416], ["O", 0.9178, 0.0249, 0.6863], ["O", 0.5301, 0.1826, 0.466], ["O", 0.2538, 0.7313, 0.1827], ["O", 0.9613, 0.6789, 0.7865], ["O", 0.3085, 0.4084, 0.9997], ["O", 0.5416, 0.1181, 0.7344], ["O", 0.1005, 0.5579, 0.0996], ["O", 0.6564, 0.9451, 0.6111], ["Zr", 0.8099, 0.7274, 0.1654], ["O", 0.4674, 0.7269, 0.7847], ["O", 0.5525, 0.4475, 0.4096], ["O", 0.4231, 0.9115, 0.2139], ["O", 0.0634, 0.2067, 0.3972], ["O", 0.0796, 0.8229, 0.5361], ["O", 0.476, 0.7932, 0.0278], ["O", 0.0416, 0.2602, 0.6883], ["O", 0.4239, 0.4595, 0.7664], ["O", 0.6831, 0.3504, 0.064], ["O", 0.7096, 0.8902, 0.2324], ["O", 0.3431, 0.0445, 0.4797], ["O", 0.1205, 0.2215, 0.1047], ["O", 0.1615, 0.9248, 0.7498], ["O", 0.0784, 0.6444, 0.3575], ["Zr", 0.6906, 0.5808, 0.3912], ["Zr", 0.3884, 0.7171, 0.3153], ["O", 0.8142, 0.9841, 0.4161], ["O", 0.9259, 0.1479, 0.2323], ["O", 0.3104, 0.3149, 0.4675], ["O", 0.5454, 0.5391, 0.9665], ["Zr", 0.7663, 0.0674, 0.2566], ["O", 0.1667, 0.9527, 0.1606], ["Zr", 0.1044, 0.1043, 0.2501], ["Zr", 0.0787, 0.4887, 0.2732], ["Zr", 0.4162, 0.1149, 0.8653], ["La", 0.4652, 0.597, 0.6132], ["O", 0.3427, 0.5774, 0.4269], ["O", 0.5147, 0.2707, 0.9133], ["O", 0.7363, 0.2226, 0.3431], ["O", 0.2832, 0.154, 0.2651], ["Zr", 0.3019, 0.8109, 0.7951], ["O", 0.6694, 0.6663, 0.5577], ["O", 0.8006, 0.7137, 0.3535], ["Zr", 0.4326, 0.0675, 0.3289], ["Zr", 0.1058, 0.8109, 0.2838], ["O", 0.3933, 0.1388, 0.0496]]}, "run_times": ["r²SCAN and HSE06 on the channel's crystal in our DFT code (4 atoms): 11 s on 16 vCPUs (Intel Xeon).", "melt, quench and vibrations of the glass with PET-MAD, 6 runs (103 atoms): 1,222 to 3,414 s each on 4 vCPUs (AMD EPYC, Intel Xeon).", "r²SCAN relaxation of the glass in our DFT code, 6 runs (103 atoms): 112 to 885 s each on 16 vCPUs (AMD EPYC, Intel Xeon).", "levels of the glass in our DFT code, once with HSE06 and twice with dielectric-dependent PBE0, 6 runs (103 atoms): 249 to 346 s each on 16 vCPUs (AMD EPYC, Intel Xeon).", "melt and quench of the insulator on the channel with PET-MAD, 10 runs (283 atoms): 774 to 5,680 s each on 16 vCPUs (AMD EPYC, Intel Xeon).", "r²SCAN relaxation of the stack in our DFT code, 10 runs (373 atoms): 333 to 715 s each on 16 vCPUs (AMD EPYC, Intel Xeon)."]}